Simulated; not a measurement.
{"formula": "CaMg2Bi2", "space_group": "P-3m1", "property": "an insulator's quasiparticle gap, as photoemission measures it", "method": {"name": "G₀W₀, starting from the crystal as relaxed in r²SCAN+rVV10", "program": "dft", "settings": {"start": "PBE"}, "as_run": ["G₀W₀ from PBE, by the DFT code, on the structure that r²SCAN+rVV10 relaxed in the DFT code, with the screening's full dependence on frequency and without spin–orbit coupling or phonons."], "by_quantity": ["band gap, least direct gap: G₀W₀ from PBE"], "in_general": "One step of many-body perturbation theory corrects a starting functional's band edges for screened exchange and correlation. Excitons, phonons and spin–orbit coupling, which usually lower absorption edges, are left out. Started from r²SCAN it averaged 0.1 eV above 24 simple solids' measured gaps, and started from HSE06 0.3, scattering by 0.2. From r²SCAN, shallow filled d levels left gaps too narrow, by 1.4 eV in CuCl and 0.5 in ZnO, probably partly because our basis is incomplete. The DFT code calculates the quasiparticle levels. Our own scripts extrapolate them in plane waves and k-points, interpolate the corrections onto the crystal's denser bands, and for heavy atoms may estimate spin–orbit coupling from its effect in r²SCAN.", "caveats": ["One step of GW depends on its start. From PBE it usually leaves gaps too narrow, most with shallow filled d levels, or where it more than doubles PBE's gap."]}, "notes": ["G₀W₀ from PBE, by the DFT code, on the structure that r²SCAN+rVV10 relaxed in the DFT code, with the screening's full dependence on frequency and without spin–orbit coupling or phonons."], "values": {"band_gap_by_G₀W₀_from_PBE_in_eV": 1.17, "least_direct_gap_by_G₀W₀_from_PBE_in_eV": 1.17, "excess_of_the_least_direct_gap_over_the_band_gap_by_G₀W₀_from_PBE_in_eV": 0}, "structure": {"cell": {"a": 4.735, "c": 7.652}, "sites": [["Ca", "1a", 0, 0, 0], ["Mg", "2d", "1/3", "2/3", 0.3715], ["Bi", "2d", "1/3", "2/3", 0.7591]], "relaxed_in": "r²SCAN+rVV10", "starting_structure": "a measured one from the Crystallography Open Database"}, "notes_on_the_results": {"notes": ["Band gap by G₀W₀: 1.17 eV, direct, at Γ. In r²SCAN+rVV10 the conduction-band bottom lies elsewhere, at M. G₀W₀ puts the band there 0.26 eV above its own bottom.", "In PBE, G₀W₀'s two edge states lie 0.56 eV apart. With bare exact exchange in place of PBE's exchange and correlation they would lie 4.9 eV apart, so screening takes back 3.7 eV. The quasiparticles' weights Z are 0.75 at the top and 0.76 at the bottom.", "Convergence: 100 k-points, with the screening and the empty bands cut off at 100 eV, give an unconverged 1.14 eV. Extrapolating the mesh, from 64 and 100 points, changes that by +0.04 eV. Extrapolating the basis, by runs with harder PAW files and cutoffs of up to 260 eV on a coarser mesh, and by a remainder that is fitted to higher cutoffs in small cells, changes it by −0.01 eV. The numerical error is about ±0.06 eV, mostly from the basis.", "Spin–orbit coupling narrows r²SCAN's gap by 0.58 eV."], "on_the_method": {"caveats": ["The numerical error is about ±0.06 eV, mostly from the basis."], "uncertainty_of_the_calculation": {"band gap": "0.06 eV"}}}, "run_times": {"this_calculation": ["G₀W₀@PBE quasiparticle energies with their ground state, 5 runs (5 atoms): from 13 s (4 k-points, 367 bands, 100 eV screening cutoff) to 4.0 min (4×4×4 k-mesh, 367 bands, 100 eV screening cutoff) on 4 vCPUs (Intel Xeon), summing to 8.2 min.", "G₀W₀@PBE quasiparticle energies with their ground state (5 atoms, 100 k-points, 367 bands, 100 eV screening cutoff): 2.5 min on 16 vCPUs (AMD EPYC).", "r²SCAN+rVV10 single point with band energies (5 atoms, 75 k-points, bands at 15 k-points): 6 s on 4 vCPUs (Intel Xeon).", "r²SCAN single point, 2 runs (5 atoms): 6 s (75 k-points) and 9 s (288 k-points) on 4 vCPUs (Intel Xeon).", "r²SCAN single point with band energies, 2 runs (5 atoms, 75 k-points): 6 s (bands at 25 k-points) and 10 s (bands at 68 k-points) on 4 vCPUs (Intel Xeon).", "r²SCAN+SOC single point with band energies (5 atoms, 75 k-points, with a search for the band edges over many further k-points): 5 s on 16 vCPUs (AMD EPYC).", "Together these used 77 vCPU-minutes."]}}